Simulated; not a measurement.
{"material": "amorphous SiO₂/largely crystalline HfO₂ with an oxide layer of 75% Ca and 25% Ra", "family": "dipole layers between amorphous silica and largely crystalline hafnia", "design": {"dopant": "Ca", "codopant": "Ra", "share": 25}, "added_cations_1e14_per_cm2": {"Ca": 5.44, "Ra": 1.81}, "method": "Learned potentials made this structure. NEP89 quenched the two films, and PET-MAD relaxed them, and then, with every mass set to 25 u, melted the middle of the stack at 5000 K, held it at 3200 K for 4.5 ps, cooled it to 1400 K in 9 ps and then to 100 K, and relaxed it. r²SCAN at 500 eV (PAW, Γ point, dipole correction) then relaxed it for up to 12 steps, towards 0.12 eV/Å. Atoms tagged 0 stayed where the potentials put them, and those tagged 2 moved as one body. The undoped stacks' and crystalline oxides' values were calculated beforehand in the DFT code, with the same PAW files. A threshold shift is the vacuum step of a blank, which is the same stack with a layer of HfO₂, less this stack's.", "check_against_measurements": "This method missed its check: for six elements, differences between mean shifts were 0.32 V off, where 0.25 was allowed and predicting no change gives 0.44. That supports a large change's direction, and not its size. The other quantities are unchecked. No measured shift was compared for Ca. No measured shift was compared for Ra.", "limits": "There is no silicon channel, gate metal or fixed charge, and the layer was put at the interface by hand. The potentials have no explicit long-range electrostatics. PET-MAD's energies favour large dipoles more than r²SCAN's do, so it probably exaggerates differences between layers. The slab's free faces can set its gap. The melt's height is fixed by an assumed volume for each oxide, which the added thickness mostly repeats.", "note": "This is one small glass. Its step scatters from glass to glass by 0.6 to 1.2 V, depending on the layer, so only the mean of many is a prediction. A state's shares are as the DFT code divides it among the atoms, and another division would give other shares.", "zero_of_the_shifts": "The blank only adds HfO₂ to HfO₂, which should shift nothing, yet its vacuum step lies 0.26 ± 0.05 V from that of the stack with no layer, for an unknown cause. So the zero of these shifts is unsure by about that much, and those from the blank were mostly more negative than the measured ones.", "threshold_shift_of_all_cells_V": {"mean": -1.107, "standard_error": 0.083, "cells": 127, "mean_from_the_stack_with_no_layer": -0.846}, "r2SCAN": {"vacuum_step_hafnia_less_silica_eV": -1.438, "slab_gap_eV": 2.634, "highest_filled_state_shares": {"O": 0.92, "Si": 0.0, "Hf": 0.0, "Ca": 0.06, "Ra": 0.02}, "lowest_empty_state_shares": {"O": 0.4, "Si": 0.0, "Hf": 0.6, "Ca": 0.0, "Ra": 0.0}, "threshold_shift_V": 0.553, "largest_force_left_eV_per_angstrom": 0.071, "dopants": {"Ca": {"effective_coordination_number": 4.27, "oxygen_bond_angstrom": 2.299, "share_of_its_oxygens_on_Si": 0.62, "share_of_its_oxygens_on_Hf": 0.38}, "Ra": {"effective_coordination_number": 6.65, "oxygen_bond_angstrom": 2.818, "share_of_its_oxygens_on_Si": 0.38, "share_of_its_oxygens_on_Hf": 0.62}}, "Si_O_Si_bridges": 43, "oxygens_on_one_Si": 10, "O_O_bonds": 0}, "structure_from_the_learned_potentials": {"cell_angstrom": [10.5, 10.5, 29.0], "elements": "O Si O O O O Si O O O Si O O Si O O Si Si Si O O Si O O O Si Si O Si O O O Si O O Si Si O O Si O Si O Si O O O O Si Si O O Si O O Si O O Si O O O O O O O Si O O O Si O O O Hf O O O O O Hf O O Hf O O Hf O O O Hf O O O Hf O O O Hf O Hf O O O O O O O O O O O Hf O O Hf Hf Hf O O Hf O O Hf Hf Hf Hf Hf Hf Hf O O O Hf Hf Hf O O O O O O Hf O Ca O O Ra Ca Ca Ca O O O Ca O O O Ca Ra", "tags": "0100100010110011011101001011001101001001100010000001001000010111011011111122122211121122122121122121112221121222221121222221212221111111211112121111111111111111", "positions_angstrom": [[7.891, 5.193, 6.382], [9.38, 1.853, 10.554], [6.822, 0.282, 8.111], [1.609, 0.13, 8.062], [1.808, 2.033, 10.265], [0.536, 1.276, 5.94], [8.693, 3.921, 7.046], [8.406, 7.182, 8.083], [1.212, 9.98, 14.026], [0.491, 7.145, 7.975], [8.78, 4.695, 10.139], [7.81, 1.761, 9.968], [2.058, 3.404, 5.432], [9.74, 7.282, 9.022], [9.54, 6.141, 10.182], [6.795, 8.751, 10.09], [4.563, 2.6, 8.32], [0.0, 0.09, 15.06], [2.739, 3.404, 10.589], [7.236, 4.841, 10.518], [5.439, 8.671, 7.815], [1.479, 8.325, 13.821], [3.94, 5.146, 5.293], [1.858, 6.798, 5.702], [2.503, 4.733, 9.658], [4.308, 0.776, 5.992], [5.834, 5.456, 11.1], [2.711, 7.807, 14.732], [6.03, 9.64, 8.965], [7.02, 7.79, 5.909], [4.627, 8.794, 11.72], [2.41, 9.774, 10.474], [7.302, 1.797, 8.378], [10.488, 8.442, 10.03], [4.41, 7.724, 5.547], [0.564, 7.515, 6.379], [6.214, 8.394, 11.617], [9.622, 7.086, 5.751], [4.414, 2.258, 5.243], [3.9, 10.125, 11.091], [1.505, 8.159, 12.181], [1.221, 1.483, 8.864], [6.127, 2.892, 8.418], [3.434, 6.524, 6.029], [5.228, 4.354, 12.048], [3.928, 3.719, 7.366], [5.436, 10.142, 5.634], [4.317, 1.161, 7.583], [8.194, 6.815, 6.502], [3.628, 3.622, 5.777], [8.135, 2.38, 7.094], [9.843, 0.914, 11.744], [0.884, 2.815, 6.361], [3.536, 6.479, 7.639], [10.128, 1.415, 9.16], [1.424, 10.497, 6.44], [8.848, 4.271, 8.606], [2.868, 0.084, 5.704], [5.616, 8.594, 6.198], [0.083, 7.618, 14.17], [0.703, 9.109, 6.121], [6.291, 6.805, 11.901], [2.55, 3.516, 12.147], [4.943, 10.496, 9.856], [10.112, 3.799, 6.272], [4.116, 2.773, 9.867], [3.356, 6.064, 9.223], [1.507, 2.741, 7.877], [4.847, 5.932, 9.867], [7.135, 9.149, 12.67], [1.589, 8.372, 10.584], [2.491, 7.264, 9.883], [8.111, 9.085, 18.353], [5.468, 9.255, 19.128], [10.041, 0.708, 22.228], [8.293, 10.091, 21.941], [10.451, 4.352, 16.441], [6.541, 9.769, 23.752], [8.292, 7.368, 21.749], [8.289, 2.118, 21.741], [1.4, 2.85, 16.417], [3.032, 2.012, 15.807], [10.002, 3.47, 19.796], [4.79, 8.622, 23.33], [10.033, 6.216, 20.112], [6.027, 5.482, 16.462], [1.29, 8.624, 23.333], [1.29, 4.845, 21.943], [0.896, 1.353, 17.871], [4.79, 10.092, 21.938], [8.29, 3.369, 23.327], [4.616, 4.118, 18.546], [8.291, 4.843, 21.941], [10.037, 0.906, 20.062], [8.431, 7.535, 19.582], [3.042, 2.077, 23.697], [3.045, 7.328, 23.706], [4.147, 6.982, 17.805], [6.54, 5.957, 22.232], [3.067, 1.481, 19.983], [9.834, 10.315, 18.26], [1.158, 6.389, 17.97], [4.788, 4.844, 21.942], [6.537, 7.329, 23.7], [6.54, 2.077, 23.695], [1.688, 3.758, 18.463], [10.264, 8.729, 19.472], [4.787, 7.369, 21.746], [2.774, 8.771, 19.511], [4.788, 2.118, 21.741], [10.037, 2.076, 23.7], [1.29, 10.093, 21.94], [3.04, 0.708, 22.226], [1.287, 7.371, 21.751], [0.185, 9.816, 16.499], [8.217, 2.405, 19.592], [8.292, 8.621, 23.332], [9.983, 4.871, 18.3], [3.039, 9.77, 23.753], [1.287, 2.12, 21.743], [4.789, 3.369, 23.327], [10.042, 9.768, 23.756], [10.038, 7.326, 23.709], [1.308, 7.472, 19.674], [10.04, 5.959, 22.235], [1.18, 2.228, 19.672], [1.289, 3.371, 23.329], [6.542, 0.706, 22.225], [3.039, 5.959, 22.234], [6.525, 10.395, 17.97], [5.861, 9.57, 16.266], [2.976, 6.127, 20.078], [6.6, 1.016, 20.064], [6.641, 5.041, 18.252], [4.507, 7.71, 19.653], [3.069, 5.252, 18.005], [6.54, 4.517, 23.755], [6.603, 3.591, 19.909], [6.494, 6.541, 19.831], [6.267, 1.954, 13.638], [2.625, 4.717, 16.153], [10.04, 4.516, 23.757], [4.963, 2.344, 19.593], [3.038, 4.517, 23.757], [1.603, 1.513, 12.672], [8.212, 3.791, 18.027], [5.182, 1.406, 17.867], [3.134, 10.251, 16.956], [6.898, 0.094, 14.393], [9.392, 9.205, 12.518], [0.955, 6.212, 15.624], [3.794, 0.828, 12.105], [9.076, 10.288, 14.449], [8.296, 1.094, 17.963], [5.063, 7.406, 15.801], [9.512, 3.472, 10.937], [8.453, 6.271, 18.074], [0.406, 1.665, 15.072], [5.768, 2.176, 11.576], [4.827, 3.641, 14.63]]}, "structure_after_r2SCAN": {"cell_angstrom": [10.5, 10.5, 29.0], "elements": "O Si O O O O Si O O O Si O O Si O O Si Si Si O O Si O O O Si Si O Si O O O Si O O Si Si O O Si O Si O Si O O O O Si Si O O Si O O Si O O Si O O O O O O O Si O O O Si O O O Hf O O O O O Hf O O Hf O O Hf O O O Hf O O O Hf O O O Hf O Hf O O O O O O O O O O O Hf O O Hf Hf Hf O O Hf O O Hf Hf Hf Hf Hf Hf Hf O O O Hf Hf Hf O O O O O O Hf O Ca O O Ra Ca Ca Ca O O O Ca O O O Ca Ra", "tags": "0100100010110011011101001011001101001001100010000001001000010111011011111122122211121122122121122121112221121222221121222221212221111111211112121111111111111111", "positions_angstrom": [[7.891, 5.193, 6.382], [9.376, 1.884, 10.544], [6.822, 0.282, 8.111], [1.609, 0.13, 8.062], [1.777, 2.054, 10.269], [0.536, 1.276, 5.94], [8.693, 3.921, 7.046], [8.406, 7.182, 8.083], [0.872, 10.144, 14.034], [0.491, 7.145, 7.975], [8.779, 4.718, 10.131], [7.81, 1.777, 9.958], [2.058, 3.404, 5.432], [9.74, 7.282, 9.022], [9.58, 6.14, 10.178], [6.784, 8.717, 10.068], [4.563, 2.6, 8.32], [-0.46, 0.205, 14.952], [2.733, 3.398, 10.576], [7.239, 4.922, 10.473], [5.439, 8.671, 7.815], [1.194, 8.518, 13.726], [3.94, 5.146, 5.293], [1.858, 6.798, 5.702], [2.511, 4.725, 9.643], [4.308, 0.776, 5.992], [5.817, 5.472, 11.058], [2.34, 8.004, 14.735], [6.03, 9.64, 8.965], [7.02, 7.79, 5.909], [4.476, 8.684, 11.544], [2.397, 9.784, 10.283], [7.302, 1.797, 8.378], [10.433, 8.485, 9.99], [4.41, 7.724, 5.547], [0.564, 7.515, 6.379], [6.079, 8.375, 11.554], [9.622, 7.086, 5.751], [4.414, 2.258, 5.243], [3.83, 10.097, 11.012], [1.495, 8.392, 12.134], [1.221, 1.483, 8.864], [6.127, 2.892, 8.418], [3.434, 6.524, 6.029], [5.207, 4.342, 11.952], [3.928, 3.719, 7.366], [5.436, 10.142, 5.634], [4.317, 1.161, 7.583], [8.194, 6.815, 6.502], [3.628, 3.622, 5.777], [8.135, 2.38, 7.094], [9.809, 0.945, 11.736], [0.884, 2.815, 6.361], [3.536, 6.479, 7.639], [10.123, 1.431, 9.149], [1.424, 10.497, 6.44], [8.848, 4.271, 8.606], [2.868, 0.084, 5.704], [5.616, 8.594, 6.198], [-0.219, 7.781, 13.878], [0.703, 9.109, 6.121], [6.24, 6.811, 11.896], [2.574, 3.531, 12.136], [4.957, 10.51, 9.861], [10.112, 3.799, 6.272], [4.093, 2.742, 9.855], [3.324, 6.082, 9.225], [1.507, 2.741, 7.877], [4.825, 5.99, 9.844], [6.866, 9.256, 12.6], [1.54, 8.431, 10.525], [2.398, 7.234, 9.904], [7.604, 9.304, 18.122], [5.07, 9.415, 19.072], [9.465, 1.004, 22.023], [7.718, 10.388, 21.736], [9.918, 4.53, 16.242], [5.966, 10.066, 23.548], [7.716, 7.664, 21.544], [7.713, 2.414, 21.536], [0.854, 3.02, 16.194], [2.331, 2.175, 15.256], [9.451, 3.712, 19.573], [4.214, 8.918, 23.125], [9.467, 6.464, 19.901], [5.522, 5.667, 16.281], [0.714, 8.92, 23.129], [0.714, 5.141, 21.738], [0.415, 1.549, 17.682], [4.214, 10.389, 21.733], [7.714, 3.665, 23.122], [4.048, 4.318, 18.348], [7.715, 5.139, 21.736], [9.466, 1.17, 19.862], [7.861, 7.773, 19.37], [2.466, 2.373, 23.492], [2.469, 7.624, 23.501], [3.674, 7.159, 17.614], [5.965, 6.253, 22.027], [2.503, 1.707, 19.832], [9.298, 10.539, 18.085], [0.61, 6.606, 17.748], [4.212, 5.14, 21.737], [5.961, 7.625, 23.496], [5.964, 2.373, 23.49], [1.163, 3.979, 18.271], [9.706, 8.975, 19.319], [4.211, 7.665, 21.541], [2.232, 8.982, 19.214], [4.212, 2.414, 21.536], [9.461, 2.372, 23.495], [0.714, 10.39, 21.736], [2.464, 1.004, 22.021], [0.711, 7.667, 21.546], [-0.296, 9.938, 16.4], [7.665, 2.643, 19.376], [7.716, 8.917, 23.127], [9.418, 5.096, 18.08], [2.463, 10.066, 23.549], [0.711, 2.417, 21.539], [4.213, 3.665, 23.122], [9.466, 10.064, 23.552], [9.462, 7.622, 23.504], [0.749, 7.708, 19.454], [9.464, 6.255, 22.03], [0.638, 2.461, 19.457], [0.713, 3.667, 23.124], [5.966, 1.002, 22.021], [2.463, 6.255, 22.029], [5.978, 10.6, 17.827], [5.353, 9.709, 16.155], [2.399, 6.376, 19.881], [6.038, 1.266, 19.866], [6.082, 5.26, 18.075], [3.956, 7.929, 19.44], [2.521, 5.465, 17.78], [5.964, 4.813, 23.55], [6.038, 3.802, 19.689], [5.946, 6.737, 19.674], [5.99, 1.996, 13.663], [2.108, 4.888, 15.954], [9.464, 4.812, 23.552], [4.383, 2.555, 19.374], [2.462, 4.813, 23.552], [1.627, 1.607, 12.844], [7.658, 4.014, 17.816], [4.572, 1.562, 17.682], [2.613, 10.372, 16.655], [6.526, 0.123, 14.35], [9.114, 9.314, 12.356], [0.436, 6.356, 15.406], [3.698, 0.725, 12.104], [8.688, 10.267, 14.291], [7.74, 1.306, 17.765], [4.597, 7.562, 15.6], [9.498, 3.498, 10.938], [7.894, 6.5, 17.875], [-0.263, 1.804, 15.009], [5.699, 2.153, 11.608], [4.446, 3.771, 14.485]]}, "run_times": ["melt and quench of 2 cells with the learned potential PET-MAD, 64 runs (160 atoms): 3,443 to 6,582 s each on 4 vCPUs (AMD EPYC, Intel Xeon).", "r²SCAN relaxation, 127 runs (160 atoms): 231 to 2,718 s each on 16 vCPUs (AMD EPYC, Intel Xeon).", "HSE06 single point, 4 runs (160 atoms): 812 to 946 s each on 16 vCPUs (Intel Xeon)."]}